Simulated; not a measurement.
{"series": "added HCl (1/4 for each (1×1) cell), on H-ended (100) faces of the class: group IV", "what_changes": "the material, and with it the slab's cell and thickness", "about": "These values are gathered from the members' own records, and the series may have further members that aren't given here. A pair of members is compared in the methods that have both. The methods disagree on it if two put it in opposite orders, each by more than any stated margin, and it's otherwise too close to tell if one is within that margin. Signs are counted likewise. A percentage is null where the mean size is within the margin. Agreement between methods doesn't show that they're right.", "quantities": [{"quantity": "the mean energy of HCl(g) → HCl(surface, split or whole), in eV", "methods_and_checks": ["r²SCAN+rVV10, on the lowest structures that a search on learned potentials and DFT's relaxations found. A mean or a change counts from the starting surface. RPBE, rev-vdW-DF2 and HSE06 are single points on the r²SCAN+rVV10 structures and lattice, and of those only rev-vdW-DF2 has dispersion. The cell keeps the untreated lattice, so a modified layer can be strained. Energies have no zero-point, thermal or spin–orbit terms, and none is a barrier. Against measurements, r²SCAN+rVV10 overbound atoms on metals by a mean 12% of their bonds (28% for halogens), where RPBE erred by 5%, and its shifts of levels were off by 38%. Both missed our marks. No binding energy was checked on a semiconductor."], "members": [{"member": "Ge(100)-(2×1), with one H on each dimer atom, at 1.6 per nm²", "note": "Back bonds broken in the cell: 2. Added atoms that lie beneath a neighbour: 0. Still whole: 0 of the 2 HCl.", "r²SCAN+rVV10": -0.7, "RPBE": -0.26, "rev-vdW-DF2": -0.64, "HSE06": -0.43}, {"member": "Si(100)-(2×1), with one H on each dimer atom, at 1.7 per nm²", "note": "Back bonds broken in the cell: 2. Added atoms that lie beneath a neighbour: 0. Still whole: 0 of the 2 HCl.", "r²SCAN+rVV10": -1.07, "RPBE": -0.53, "rev-vdW-DF2": -1.02, "HSE06": -0.77}, {"member": "Si₀.₅Ge₀.₅(100)-(2×1), with one H on each dimer atom, at 1.6 per nm²", "note": "Back bonds broken in the cell: 2. Added atoms that lie beneath a neighbour: 0. Still whole: 0 of the 2 HCl.", "r²SCAN+rVV10": -0.97, "RPBE": -0.44, "rev-vdW-DF2": -0.9, "HSE06": -0.68}, {"member": "diamond(100)-(2×1), with one H on each dimer atom, at 4.0 per nm²", "note": "Back bonds broken in the cell: 1. Added atoms that lie beneath a neighbour, other than H on N, O or a halogen: 0. Still whole: 3 of the 4 HCl. A whole HCl that only dispersion holds didn't count, and would probably be lower.", "r²SCAN+rVV10": 0.02, "RPBE": 0.44, "rev-vdW-DF2": 0.06, "HSE06": 0.24}], "agreement": {"margin": 0.03, "all methods": {"on_each_member's_sign": {"agree": 3, "disagree": 0, "too_close_to_tell": 1}, "on_each_pair's_order": {"agree": 6, "disagree": 0}}, "RPBE against r²SCAN+rVV10": {"on_each_member's_sign": {"agree": 3, "disagree": 0, "too_close_to_tell": 1}, "on_each_pair's_order": {"agree": 6, "disagree": 0}, "mean_difference": 0.482, "mean_absolute_difference_as_percent_of_the_mean_size": 69.9, "mean_absolute_difference_in_changes_between_members_as_percent_of_their_mean_size": 12.7}, "rev-vdW-DF2 against r²SCAN+rVV10": {"on_each_member's_sign": {"agree": 3, "disagree": 0, "too_close_to_tell": 1}, "on_each_pair's_order": {"agree": 6, "disagree": 0}, "mean_difference": 0.055, "mean_absolute_difference_as_percent_of_the_mean_size": 8.0, "mean_absolute_difference_in_changes_between_members_as_percent_of_their_mean_size": 2.8}, "HSE06 against r²SCAN+rVV10": {"on_each_member's_sign": {"agree": 3, "disagree": 0, "too_close_to_tell": 1}, "on_each_pair's_order": {"agree": 6, "disagree": 0}, "mean_difference": 0.27, "mean_absolute_difference_as_percent_of_the_mean_size": 39.1, "mean_absolute_difference_in_changes_between_members_as_percent_of_their_mean_size": 7.3}}}, {"quantity": "the rise of the vacuum level over the slab's inside, in eV", "methods_and_checks": ["r²SCAN+rVV10, on the lowest structures that a search on learned potentials and DFT's relaxations found. A mean or a change counts from the starting surface. RPBE, rev-vdW-DF2 and HSE06 are single points on the r²SCAN+rVV10 structures and lattice, and of those only rev-vdW-DF2 has dispersion. The cell keeps the untreated lattice, so a modified layer can be strained. Energies have no zero-point, thermal or spin–orbit terms, and none is a barrier. Against measurements, r²SCAN+rVV10 overbound atoms on metals by a mean 12% of their bonds (28% for halogens), where RPBE erred by 5%, and its shifts of levels were off by 38%. Both missed our marks. No binding energy was checked on a semiconductor. A rebuilt layer's shift of levels depends on the structure that its search ended in, which all the methods share. In 76 such layers a second search moved it by a mean 22% (0.24 eV) in r²SCAN+rVV10, and by up to 2 eV, with a change of sign. It moved 78 plain overlayers' shifts by a mean 4%, and seven of those by 0.05 to 0.5 eV."], "members": [{"member": "Ge(100)-(2×1), with one H on each dimer atom, at 1.6 per nm²", "r²SCAN+rVV10": 0.57, "RPBE": 0.54, "rev-vdW-DF2": 0.54, "HSE06": 0.6}, {"member": "Si(100)-(2×1), with one H on each dimer atom, at 1.7 per nm²", "r²SCAN+rVV10": 0.38, "RPBE": 0.36, "rev-vdW-DF2": 0.36, "HSE06": 0.41}, {"member": "Si₀.₅Ge₀.₅(100)-(2×1), with one H on each dimer atom, at 1.6 per nm²", "r²SCAN+rVV10": 0.36, "RPBE": 0.33, "rev-vdW-DF2": 0.34, "HSE06": 0.39}, {"member": "diamond(100)-(2×1), with one H on each dimer atom, at 4.0 per nm²", "rev-vdW-DF2": 0.69, "HSE06": 0.75}]}]}